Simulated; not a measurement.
{"formula": "Y6P5Se", "space_group": "C2/m", "property": "orbital make-up of the electronic states", "method": {"name": "r²SCAN, with Löwdin's projections of the states", "program": "our DFT code", "known_error": "In our tests on 61 crystals, our DFT code and VASP agreed within 0.05 eV on a centre and 1 point on a share nine times in ten, but another choice of orbitals often changes a share by 10 to 60% of itself, and typically moves a centre by 0.1 eV, or by 0.3 for an early metal's d and 0.7 for a metal's p."}, "notes": ["Our DFT code projects the states on free atoms' orbitals, made orthogonal by Löwdin's method, and our own script averages over energy, so counts and shares are approximate.", "A shell's centre is the mean energy of the middle 80% of its filled states, over all its element's atoms, and its marks are the means around their 10% and 90% points. Its count includes its share of the bonds, so a formally empty shell has one too.", "Energies are from the Fermi level, and states are counted down to −17 eV. A shell may have gaps between its marks, so its centre is a mean and needn't be a level. Weight in a distant band can pull a mark far out, and the centre too.", "Densities of states are of both spins, and are converged to about 5%, except beside narrow peaks and in dips. Those at the Fermi level are averaged over about 0.1 eV, so beside a steep edge they take in its tail.", "The rest of the states lies in shells that aren't named, such as most elements' outer s, or in no orbital, as between the atoms. Most metals' empty p shells aren't projected on, so their neighbours' counts and shares take in part of that weight.", "The d shell of Y is wide enough to take in part of the neighbours' states, so its weight in the filled states and at the Fermi level can be too high.", "These states are calculated without spin–orbit coupling, which would split Se 4p."], "structure": {"cell": {"a": 6.977, "b": 12.073, "c": 6.972, "beta": 109.53}, "sites": [["Y", "4i", 0.2425, 0, 0.7554], ["Y", "8j", 0.2436, 0.1713, 0.245], ["P", "2a", 0, 0, 0], ["P", "4g", 0, 0.3357, 0], ["P", "4h", 0, 0.1669, 0.5], ["Se", "2d", 0, 0.5, 0.5]], "relaxed_in": "r²SCAN", "starting_structure": "a calculated one from the Alexandria database"}, "values": {"filled_shells": {"Y 4d": {"electrons_per_atom": 2.0, "centre_eV": null, "lower_mark_eV": null, "upper_mark_eV": -1.5}, "P 3p": {"electrons_per_atom": 4.0, "centre_eV": -2.9, "lower_mark_eV": -4.2, "upper_mark_eV": -1.9}, "Se 4p": {"electrons_per_atom": 4.7, "centre_eV": -4.44, "lower_mark_eV": -5.1, "upper_mark_eV": -2.8}}, "states_at_the_fermi_level_per_eV_per_atom": 0.16, "mean_states_per_eV_per_atom_in_ranges_from_the_fermi_level": {"−1.5 to 0 eV": 0.086, "−0.3 to 0 eV": 0.14, "0 to 0.3 eV": 0.19, "0 to 1.5 eV": 0.32}, "shares_at_the_fermi_level_percent": {"Y 4d": 80, "P 3p": 14, "Se 4p": 2, "the rest": 5}, "states_at_the_fermi_level_per_eV_per_atom_of_its_element": {"Y 4d": 0.26, "P 3p": 0.052, "Se 4p": 0.04}}, "ground_state": {"method": "r²SCAN", "program": "our DFT code", "energy_above_hull_meV_per_atom": 0, "magnetic_order": "none"}, "notes_on_the_results": {"notes": ["Part of Y 4d lies far down, among the s bands, which pull its lower mark down to −9.4 eV, and can pull its centre too, which comes out at −3.60 eV, so neither is given as a value.", "Within 1.5 eV of the Fermi level the density of states, per eV and atom and averaged over about 0.1 eV, is highest (0.54) at the upper end of that range. Within 1.5 eV of the Fermi level it is lowest (0.037) at −0.90 eV."]}, "run_times": {"this_property": ["Our DFT code, r²SCAN single point with density of states (12 atoms, 6×6×6 k-mesh, 1,440-point k-mesh for the density of states): 48 s on 16 vCPUs (AMD EPYC)."]}}